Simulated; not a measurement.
{"material": "amorphous Zr₆₇Ta₁₅Si₁₀Cu₈", "family": "amorphous metals", "design": {"base": "Zr", "second": "Cu", "second_percent": 8, "third": "Si", "third_percent": 10, "fourth": "Ta", "fourth_percent": 15}, "nominal_atomic_percent": {"Cu": 8.0, "Si": 10.0, "Ta": 15.0, "Zr": 67.0}, "method": "The learned potential PET-MAD-S 1.6 cooled 6 melts of about 100 atoms (starting temperature 2500 to 3100 K) at 28 to 34 K/ps, with its pressure corrected to DFT's, to 45% of their starting temperature, and then to 300 K in a few ps. r²SCAN then relaxed each glass's atoms and volume at 0 K. So fast a quench leaves more disorder than a real glass has, and the composition may really crystallise or unmix. VASP then calculated the cells in r²SCAN at one k-point, without spin. A cell counts as relaxed if no force is over 0.15 eV/Å. For the moduli, our DFT code relaxed the atoms of each cell further, to a tolerance of 0.01 eV/Å, in r²SCAN at one k-point, at VASP's volume and with spin treated as in VASP. In the cells that gave moduli, atoms moved by up to 0.37 Å, so some of the moduli are of a slightly different structure from the other values'. Our DFT code then relaxed the atoms again under each of six strains, at ±1%. A cell gives no moduli if an atom then moves by over 0.15 Å. The cells that stay elastic may be stiffer than the others. One k-point is coarse for a metal, so a finer mesh could move the moduli either way. The moduli are Voigt's averages, an upper bound. Neighbours are counted within the mean of their solid-angle shells, and their means are over the atoms. The mean bond length averages each kind of bond's median. The formation energy is from the elements' crystals and molecules, whose runs had their own cutoff and k-meshes, with no correction.", "check_against_measurements": {"summary": "Against measurements on amorphous metals, this method's mean error, and its root-mean-square error in a change, were: density 3% high and 9% (31 cases); Young's modulus 9% low and 17% (58 cases, and 2 with no value). Over amorphous materials of all sorts, they were 1% high and 2% for 50 bond lengths, and 1% high and 13% for 53 coordination numbers. No formation energy or thermal conductivity was compared. Magnetisations were compared almost only for alloys rich in Fe, Co and Ni. The spins start parallel, so a dilute alloy can keep a moment here and really be no ferromagnet, as Co₄₅Y₅₅ did, with 0.12 T. Moduli for which DFT relaxed the atoms under strain, as here, weren't compared with measurements. In those that were, a learned potential proposed how the atoms shift, which relaxes them less fully, and so gives stiffer values. So this record's method is probably further below measured moduli, on average, than that comparison shows.", "properties": {"density": {"bar": "missed, with an error in a change of 9%, against a bar of 5.5% and 80% for predicting no change", "least_change_taken_as_resolved": "10%"}, "Young's modulus": {"bar": "unchecked", "least_change_taken_as_resolved": "22%"}}}, "density_g_per_cm3": {"mean": 7.723, "standard_error": 0.024, "cells": 6}, "youngs_modulus_gpa": {"mean": 77.001, "standard_error": 2.452, "cells": 4}, "mean_coordination": {"mean": 12.227, "standard_error": 0.047, "cells": 6}, "mean_bond_length_angstrom": {"mean": 3.087, "standard_error": 0.002, "cells": 6}, "formation_energy_ev_per_atom": {"mean": -0.08, "standard_error": 0.004, "cells": 6}, "reuss_lower_bound_on_youngs_modulus_gpa": 73.178, "neighbours": {"Cu": {"Cu": {"number": 0.792, "median_distance_angstrom": 2.554}, "Si": {"number": 0.438, "median_distance_angstrom": 2.6}, "Ta": {"number": 0.917, "median_distance_angstrom": 2.854}, "Zr": {"number": 8.271, "median_distance_angstrom": 2.887}}, "Si": {"Cu": {"number": 0.35, "median_distance_angstrom": 2.6}, "Si": {"number": 0.067, "median_distance_angstrom": 3.123}, "Ta": {"number": 1.267, "median_distance_angstrom": 2.706}, "Zr": {"number": 7.783, "median_distance_angstrom": 2.818}}, "Ta": {"Cu": {"number": 0.489, "median_distance_angstrom": 2.854}, "Si": {"number": 0.844, "median_distance_angstrom": 2.706}, "Ta": {"number": 1.911, "median_distance_angstrom": 2.906}, "Zr": {"number": 8.811, "median_distance_angstrom": 3.088}}, "Zr": {"Cu": {"number": 0.988, "median_distance_angstrom": 2.887}, "Si": {"number": 1.162, "median_distance_angstrom": 2.818}, "Ta": {"number": 1.973, "median_distance_angstrom": 3.088}, "Zr": {"number": 8.771, "median_distance_angstrom": 3.246}}}, "notes_on_the_results": {"remarks": ["Cell 1 gave no elastic constants. An atom moved by over 0.15 Å under a strain of 1%, which doesn't count as elastic.", "Cell 6 gave no elastic constants. An atom moved by over 0.15 Å under a strain of 1%, which doesn't count as elastic."]}, "run_times": ["tight r²SCAN relaxation in our DFT code, 6 runs (97 to 103 atoms): 54 to 157 s each on 16 vCPUs (AMD EPYC, Intel Xeon).", "r²SCAN relaxations in our DFT code at a strain of each sign, 28 runs (97 to 103 atoms): 82 to 263 s each on 16 vCPUs (AMD EPYC, Intel Xeon)."]}